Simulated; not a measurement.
{"formula": "Au2(Se2O5)(SeO3)2", "space_group": "C2/c", "property": "point defect", "of": {"defect": "O vacancy", "site": ["O", "8f", 0.1285, 0.0451, 0.7537]}, "method": {"name": "DD-RSH-CAM supercell at one k-point, with the atoms held where r²SCAN left them after a search in PBEsol, and corrected for its size", "program": "VASP 6.6.1, with our DFT code for the band gap and the permittivities, and pydefect 0.10.1 for the correction", "known_error": "Seven anion vacancies' levels were 0.2 eV from measured ones on average."}, "notes": ["The remaining notes are on the crystal's structure and ground state.", "In our tests on compounds of Rh, Ir, Pd, Pt or Au with oxygen or a halogen, the gap in r²SCAN was typically 30 to 50% narrower than HSE06's, which may itself be too wide."], "caution": "Some of these results are doubtful; see the notes after them.", "values": {"host_band_gap_eV": 4.22, "stable_charges": [2, 1, 0], "further_charges_may_be_stable": true, "transition_levels": [{"charges": "+2/+1", "above_valence_band_eV": 2.06, "below_conduction_band_eV": 2.16}, {"charges": "+1/0", "above_valence_band_eV": 2.51, "below_conduction_band_eV": 1.71}]}, "structure": {"cell": {"a": 20.503, "b": 4.189, "c": 13.412, "beta": 115.25}, "sites": [["Au", "4a", 0, 0, 0], ["Au", "4c", 0.25, 0.25, 0], ["Se", "8f", 0.0757, 0.2509, 0.2486], ["Se", "8f", 0.1675, 0.2377, 0.5877], ["O", "4e", 0, 0.0173, 0.25], ["O", "8f", 0.0342, 0.3575, 0.1096], ["O", "8f", 0.0966, 0.0102, 0.499], ["O", "8f", 0.1285, 0.0451, 0.7537], ["O", "8f", 0.1772, 0.4122, 0.4777], ["O", "8f", 0.2337, 0.0501, 0.1243]], "relaxed_in": "r²SCAN", "starting_structure": "a measured one from the Crystallography Open Database"}, "ground_state": {"method": "r²SCAN", "program": "our DFT code", "energy_above_hull_meV_per_atom": 0, "magnetic_order": "none"}, "notes_on_the_results": {"notes": ["Charges from +2 to 0 were calculated, in a supercell of 102 atoms whose images lie 12.0 Å apart. There, at one mean-value k-point, away from Γ, VASP relaxed seven defect structures with PBEsol, and then, with r²SCAN, the best at each charge that the defect held. A relaxation stops, often at its first step in the second functional, once it is predicted to gain under 4 meV more in the first or 8 meV in the second, and that gain is counted. One that runs out of steps may have up to 50 meV left. The size correction (after Kumagai and Oba) uses a static permittivity of 5.4 to 10.7 by axis. Of three sites it is on the one that is lowest at a charge of +2, by 0.04 and 1.57 eV in PBEsol. Its other charges were started only there, and on another site its levels may differ. Of the six sites that O has, only three were calculated.", "VASP then ran DD-RSH-CAM on three of the defect's structures and on the perfect cell, with the atoms held. Those are the states that were stable in r²SCAN or might become so, and the hybrid hasn't tested any other charge. The valence-band top is the perfect cell's highest level, moved by r²SCAN's step from its k-point to the true top, and the gap of 4.2 eV is DD-RSH-CAM's by our DFT code. These values leave out spin–orbit coupling, which widens the ground state's gap by 0.05 eV. DD-RSH-CAM's share of exact exchange falls from 100% at short range to 23% at long range, which is the inverse of the crystal's electronic permittivity, and is half way between at 0.4 Å. Where a band edge is made of d levels whose shell isn't full, DD-RSH-CAM's gap can be far too wide: by 1 to 3 eV in the monoxides from MnO to NiO (Liu et al., 2020, J. Phys.: Condens. Matter 32, 015502). In our tests it is 0.7 eV too wide in TiO₂, whose shell is empty, and in LiCoO₂, whose cobalt has no moment, it is 6.5 eV where HSE06 gives 4.2.", "As the Fermi level rises through the gap, the defect's charge goes from +2 to +1, then 0. (+2/+1) lies 2.06 eV above the valence-band top and 2.16 eV below the conduction-band bottom. (+1/0) lies 2.51 eV above the valence-band top and 1.71 eV below the conduction-band bottom. No negative state was found to be stable in the gap.", "Counting from the valence-band top, the study from r²SCAN's energies, in HSE06's gap of 3.0 eV, has (+2/+1) at 1.13 eV; (+1/0) at 1.62 eV. That puts (+2/+1) 1.85 eV and (+1/0) 1.36 eV below HSE06's conduction-band bottom.", "At a charge of +2, its nearest Se (at first 1.63 Å away) moves about 0.25 Å outwards. At a charge of +1, with one unpaired electron and 59% of the atoms' spin on one Se, its nearest Se (at first 1.63 Å away) moves about 0.4 Å outwards. At a charge of 0, its nearest Se (at first 1.63 Å away) moves about 0.05 Å inwards.", "At a charge of +2, DD-RSH-CAM leaves a force of 2.5 eV/Å, net of any in the perfect cell, on an atom, so that state might gain up to some tenths of an eV by relaxing.", "No run was made at a negative charge, since the search stops where PBEsol shows no level of the defect's own for more electrons, so such a state isn't ruled out."]}, "run_times": {"this_property": ["Our DFT code, r²SCAN DFPT permittivity and Born charges with their ground state (34 atoms, 40 k-points, further k-points of its own for the field's response): 57 s on 16 vCPUs (Intel Xeon).", "Our DFT code, RPA@r²SCAN dielectric matrix at one q-point with its ground state (34 atoms, 3 k-points, 2,173 empty bands, 100 eV screening cutoff): 3.0 min on 16 vCPUs (Intel Xeon).", "Our DFT code, DD-RSH-CAM single point (34 atoms, 24 k-points): 5.2 min on 32 vCPUs (Intel Xeon).", "Our DFT code, DD-RSH-CAM's screened stand-in single point with band energies (34 atoms, 24 k-points, bands at 3 k-points): 7.8 min on 32 vCPUs (Intel Xeon).", "Our DFT code, r²SCAN single point (34 atoms, 24 k-points): 18 s on 4 vCPUs (AMD EPYC).", "Our DFT code, HSE06 single point with band energies (34 atoms, 24 k-points, bands at 3 k-points): 4.2 min on 32 vCPUs (AMD EPYC).", "Our DFT code, r²SCAN single point with band energies (34 atoms, 48 k-points, bands at 4 k-points): 16 s on 16 vCPUs (AMD EPYC).", "Our DFT code, r²SCAN DFPT Γ-point phonons, permittivity and Born charges with their ground state (34 atoms, 40 k-points, further k-points of its own for the field's response): 3.6 min on 16 vCPUs (AMD EPYC).", "pydefect, finite-size charge corrections, 10 runs: 2 to 3 s each on 4 vCPUs, summing to 26 s.", "Its runs, timed or not, include those on the perfect crystal, and the semilocal search for the defect's structures."]}}